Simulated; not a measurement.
{"material": "amorphous InTaO₄ on GaN", "family": "amorphous insulators on GaN and silicon carbide", "design": {"channel": "GaN", "host": "In", "guest": "Ta", "share": 0.5, "nitrogen": 0}, "what": "one periodic stack of amorphous InTaO₄ and GaN(0001), with two interfaces", "formula": "Ga120In18Ta18H18N120O81", "method": "Quenched from the melt with the learned potential PET-MAD, and partly relaxed in r²SCAN with the channel's inner planes held. The barriers use this stack's line-up, HSE06 edges for the channel, and dielectric-dependent PBE0 edges for the vibrating glass. The channel is two mirrored halves, whose backs are capped with hydrogen and face each other across a gap.", "check_against_measurements": {"summary": "Barriers for holes were compared with 18 photoemission values from three groups, mostly of simple oxides on GaN. A change of insulator within one group's values was 0.63 eV off, against 1.03 eV for predicting no change, but among the metal oxides alone it was hardly better than predicting no change. Barriers for electrons failed the same check (1.6 eV off, no better than no change), and oxynitrides, the interface's own dipole and the other properties are unchecked.", "properties": {"barrier for holes": {"bar": "missed, with an error in a change of 0.63 eV, where 0.5 was allowed and predicting no change gives 1.03", "least_change_taken_as_resolved": "0.65 eV"}}, "failed": {"barrier for electrons": "an error in a change of 1.63 eV, against a bar of 0.50 and 1.60 for predicting no change"}}, "known_limit": "Against 12 measured cases on GaN and SiC, ten of this method's conduction edges were within about 0.8 eV, as often high as low. MgO's was about 3 eV too low, and that of an oxide of Al and Ti 1.5 eV too high. So a change in the barrier for electrons between insulators was no better than predicting none.", "caveats": ["By our own rule, a cell is partly crystallised if its cations' strongest Bragg peak is over half a perfect crystal's. Glassy ones have 0.15 to 0.4 of it, and some lie between.", "The hybrid's gaps of these glasses can miss those of real films by about 2 eV either way. Silica's is 9.9 eV against a measured 8.9 (Afanas'ev and Stesmans, 2000), and MgO's barriers on GaN are 2.3 eV for holes and 0.1 for electrons, against a measured 1.2 and 2.8 (Supardan and colleagues, 2019)."], "against_photoemission": "This very pair wasn't compared. In the check's Ta₂O₅ on GaN, the insulator's conduction edge over the channel's valence edge is 0.78 eV above one group's measured value, and the barrier for holes is 0.44 eV above one group's measured value. This design may miss by another amount.", "quench_ps": 14.1, "partly_crystallised": false, "strongest_bragg_peak_of_the_cations": 0.247, "barriers_ev": {"electrons": 0.067, "holes": 1.492}, "r2scan_gap_at_one_k_point_ev": 2.222, "largest_force_left_ev_angstrom": 0.095, "structure_from_learned_potential": {"lattice_angstrom": [[9.567, 5.524, 0.0], [-9.567, 5.524, 0.0], [0.0, 0.0, 46.422]], "sites_fractional": [["Ga", 0.9942, 0.498, 0.6025], ["Ga", 0.1662, 0.8355, 0.6001], ["Ga", 0.9992, 0.9974, 0.6044], ["Ga", 0.1633, 0.3258, 0.6047], ["Ga", 0.327, 0.6612, 0.6041], ["Ga", 0.3366, 0.1699, 0.6059], ["Ga", 0.5016, 0.5027, 0.6012], ["Ga", 0.6666, 0.8363, 0.6082], ["Ga", 0.4975, 0.997, 0.6044], ["Ga", 0.6607, 0.3299, 0.6019], ["Ga", 0.8349, 0.6684, 0.6044], ["Ga", 0.8306, 0.168, 0.6053], ["N", 0.1623, 0.6642, 0.5895], ["N", 0.3358, 0.0053, 0.5901], ["N", 0.1675, 0.1637, 0.591], ["N", 0.329, 0.4953, 0.5909], ["N", 0.4967, 0.8279, 0.5912], ["N", 0.497, 0.3333, 0.5892], ["N", 0.6695, 0.6723, 0.5912], ["N", 0.8343, 0.0027, 0.5919], ["N", 0.6636, 0.1638, 0.5899], ["N", 0.8282, 0.4991, 0.5899], ["N", 0.9977, 0.8337, 0.5889], ["N", 0.9997, 0.3315, 0.5907], ["Ga", 0.1664, 0.6659, 0.5479], ["Ga", 0.3349, 0.0022, 0.5483], ["Ga", 0.1671, 0.166, 0.5489], ["Ga", 0.3321, 0.4992, 0.5485], ["Ga", 0.5003, 0.8326, 0.5492], ["Ga", 0.4991, 0.3325, 0.5478], ["Ga", 0.6681, 0.669, 0.549], ["Ga", 0.8332, 0.0002, 0.5495], ["Ga", 0.6664, 0.1658, 0.5483], ["Ga", 0.8327, 0.5004, 0.5481], ["Ga", 0.9991, 0.8336, 0.5477], ["Ga", 0.9998, 0.3323, 0.5487], ["N", 0.0, 0.5, 0.5347], ["N", 0.1667, 0.8333, 0.5347], ["N", 0.0, 0.0, 0.5347], ["N", 0.1667, 0.3333, 0.5347], ["N", 0.3333, 0.6667, 0.5347], ["N", 0.3333, 0.1667, 0.5347], ["N", 0.5, 0.5, 0.5347], ["N", 0.6667, 0.8333, 0.5347], ["N", 0.5, 0.0, 0.5347], ["N", 0.6667, 0.3333, 0.5347], ["N", 0.8333, 0.6667, 0.5347], ["N", 0.8333, 0.1667, 0.5347], ["Ga", 0.0, 0.5, 0.4925], ["Ga", 0.1667, 0.8333, 0.4925], ["Ga", 0.0, 0.0, 0.4925], ["Ga", 0.1667, 0.3333, 0.4925], ["Ga", 0.3333, 0.6667, 0.4925], ["Ga", 0.3333, 0.1667, 0.4925], ["Ga", 0.5, 0.5, 0.4925], ["Ga", 0.6667, 0.8333, 0.4925], ["Ga", 0.5, 0.0, 0.4925], ["Ga", 0.6667, 0.3333, 0.4925], ["Ga", 0.8333, 0.6667, 0.4925], ["Ga", 0.8333, 0.1667, 0.4925], ["N", 0.1667, 0.6667, 0.4787], ["N", 0.3333, 1.0, 0.4787], ["N", 0.1667, 0.1667, 0.4787], ["N", 0.3333, 0.5, 0.4787], ["N", 0.5, 0.8333, 0.4787], ["N", 0.5, 0.3333, 0.4787], ["N", 0.6667, 0.6667, 0.4787], ["N", 0.8333, 1.0, 0.4787], ["N", 0.6667, 0.1667, 0.4787], ["N", 0.8333, 0.5, 0.4787], ["N", 0.0, 0.8333, 0.4787], ["N", 1.0, 0.3333, 0.4787], ["Ga", 0.1667, 0.6667, 0.4366], ["Ga", 0.3333, 1.0, 0.4366], ["Ga", 0.1667, 0.1667, 0.4366], ["Ga", 0.3333, 0.5, 0.4366], ["Ga", 0.5, 0.8333, 0.4366], ["Ga", 0.5, 0.3333, 0.4366], ["Ga", 0.6667, 0.6667, 0.4366], ["Ga", 0.8333, 1.0, 0.4366], ["Ga", 0.6667, 0.1667, 0.4366], ["Ga", 0.8333, 0.5, 0.4366], ["Ga", 0.0, 0.8333, 0.4366], ["Ga", 1.0, 0.3333, 0.4366], ["N", 0.0, 0.5, 0.4228], ["N", 0.1667, 0.8333, 0.4228], ["N", 0.0, 0.0, 0.4228], ["N", 0.1667, 0.3333, 0.4228], ["N", 0.3333, 0.6667, 0.4228], ["N", 0.3333, 0.1667, 0.4228], ["N", 0.5, 0.5, 0.4228], ["N", 0.6667, 0.8333, 0.4228], ["N", 0.5, 0.0, 0.4228], ["N", 0.6667, 0.3333, 0.4228], ["N", 0.8333, 0.6667, 0.4228], ["N", 0.8333, 0.1667, 0.4228], ["Ga", 0.0, 0.5, 0.3806], ["Ga", 0.1667, 0.8333, 0.3806], ["Ga", 0.0, 0.0, 0.3806], ["Ga", 0.1667, 0.3333, 0.3806], ["Ga", 0.3333, 0.6667, 0.3806], ["Ga", 0.3333, 0.1667, 0.3806], ["Ga", 0.5, 0.5, 0.3806], ["Ga", 0.6667, 0.8333, 0.3806], ["Ga", 0.5, 0.0, 0.3806], ["Ga", 0.6667, 0.3333, 0.3806], ["Ga", 0.8333, 0.6667, 0.3806], ["Ga", 0.8333, 0.1667, 0.3806], ["N", 0.1667, 0.6667, 0.3668], ["N", 0.3333, 1.0, 0.3668], ["N", 0.1667, 0.1667, 0.3668], ["N", 0.3333, 0.5, 0.3668], ["N", 0.5, 0.8333, 0.3668], ["N", 0.5, 0.3333, 0.3668], ["N", 0.6667, 0.6667, 0.3668], ["N", 0.8333, 1.0, 0.3668], ["N", 0.6667, 0.1667, 0.3668], ["N", 0.8333, 0.5, 0.3668], ["N", 0.0, 0.8333, 0.3668], ["N", 1.0, 0.3333, 0.3668], ["H", 0.3333, 1.0, 0.3449], ["H", 0.1667, 0.1667, 0.3449], ["H", 0.3333, 0.5, 0.3449], ["H", 0.5, 0.8333, 0.3449], ["H", 0.6667, 0.6667, 0.3449], ["H", 0.6667, 0.1667, 0.3449], ["H", 0.8333, 0.5, 0.3449], ["H", 0.0, 0.8333, 0.3449], ["H", 1.0, 0.3333, 0.3449], ["Ga", 0.0028, 0.5034, 0.9995], ["Ga", 0.1709, 0.84, 0.9999], ["Ga", 0.0023, 0.0033, 0.0005], ["Ga", 0.1697, 0.3345, 0.9987], ["Ga", 0.3327, 0.6651, 0.999], ["Ga", 0.3369, 0.1716, 0.0004], ["Ga", 0.5024, 0.5027, 0.0002], ["Ga", 0.6685, 0.8359, 0.0015], ["Ga", 0.5006, 0.0007, 0.0021], ["Ga", 0.6709, 0.3366, 0.999], ["Ga", 0.8371, 0.6711, 0.9991], ["Ga", 0.8363, 0.169, 0.0014], ["N", 0.1683, 0.671, 0.0135], ["N", 0.3362, 0.0047, 0.0142], ["N", 0.1699, 0.17, 0.0141], ["N", 0.3342, 0.4993, 0.0138], ["N", 0.4986, 0.8311, 0.0142], ["N", 0.5047, 0.3363, 0.0138], ["N", 0.6701, 0.6698, 0.0139], ["N", 0.8351, 0.0022, 0.0147], ["N", 0.6693, 0.1697, 0.0141], ["N", 0.836, 0.5036, 0.0134], ["N", 0.0025, 0.8371, 0.0139], ["N", 0.0031, 0.3365, 0.0135], ["Ga", 0.167, 0.6672, 0.0554], ["Ga", 0.3332, 0.0005, 0.056], ["Ga", 0.1672, 0.1676, 0.0557], ["Ga", 0.3333, 0.4996, 0.0555], ["Ga", 0.4993, 0.8321, 0.056], ["Ga", 0.501, 0.3338, 0.0556], ["Ga", 0.6674, 0.6668, 0.0557], ["Ga", 0.8338, 0.0002, 0.0563], ["Ga", 0.6673, 0.1678, 0.056], ["Ga", 0.8337, 0.5005, 0.0553], ["Ga", 0.0001, 0.8336, 0.0556], ["Ga", 0.0011, 0.3342, 0.0556], ["N", 0.0, 0.5, 0.0697], ["N", 0.1667, 0.8333, 0.0697], ["N", 0.0, 0.0, 0.0697], ["N", 0.1667, 0.3333, 0.0697], ["N", 0.3333, 0.6667, 0.0697], ["N", 0.3333, 0.1667, 0.0697], ["N", 0.5, 0.5, 0.0697], ["N", 0.6667, 0.8333, 0.0697], ["N", 0.5, 0.0, 0.0697], ["N", 0.6667, 0.3333, 0.0697], ["N", 0.8333, 0.6667, 0.0697], ["N", 0.8333, 0.1667, 0.0697], ["Ga", 0.0, 0.5, 0.1119], ["Ga", 0.1667, 0.8333, 0.1119], ["Ga", 0.0, 0.0, 0.1119], ["Ga", 0.1667, 0.3333, 0.1119], ["Ga", 0.3333, 0.6667, 0.1119], ["Ga", 0.3333, 0.1667, 0.1119], ["Ga", 0.5, 0.5, 0.1119], ["Ga", 0.6667, 0.8333, 0.1119], ["Ga", 0.5, 0.0, 0.1119], ["Ga", 0.6667, 0.3333, 0.1119], ["Ga", 0.8333, 0.6667, 0.1119], ["Ga", 0.8333, 0.1667, 0.1119], ["N", 0.1667, 0.6667, 0.1257], ["N", 0.3333, 1.0, 0.1257], ["N", 0.1667, 0.1667, 0.1257], ["N", 0.3333, 0.5, 0.1257], ["N", 0.5, 0.8333, 0.1257], ["N", 0.5, 0.3333, 0.1257], ["N", 0.6667, 0.6667, 0.1257], ["N", 0.8333, 1.0, 0.1257], ["N", 0.6667, 0.1667, 0.1257], ["N", 0.8333, 0.5, 0.1257], ["N", 0.0, 0.8333, 0.1257], ["N", 1.0, 0.3333, 0.1257], ["Ga", 0.1667, 0.6667, 0.1678], ["Ga", 0.3333, 1.0, 0.1678], ["Ga", 0.1667, 0.1667, 0.1678], ["Ga", 0.3333, 0.5, 0.1678], ["Ga", 0.5, 0.8333, 0.1678], ["Ga", 0.5, 0.3333, 0.1678], ["Ga", 0.6667, 0.6667, 0.1678], ["Ga", 0.8333, 1.0, 0.1678], ["Ga", 0.6667, 0.1667, 0.1678], ["Ga", 0.8333, 0.5, 0.1678], ["Ga", 0.0, 0.8333, 0.1678], ["Ga", 1.0, 0.3333, 0.1678], ["N", 0.0, 0.5, 0.1816], ["N", 0.1667, 0.8333, 0.1816], ["N", 0.0, 0.0, 0.1816], ["N", 0.1667, 0.3333, 0.1816], ["N", 0.3333, 0.6667, 0.1816], ["N", 0.3333, 0.1667, 0.1816], ["N", 0.5, 0.5, 0.1816], ["N", 0.6667, 0.8333, 0.1816], ["N", 0.5, 0.0, 0.1816], ["N", 0.6667, 0.3333, 0.1816], ["N", 0.8333, 0.6667, 0.1816], ["N", 0.8333, 0.1667, 0.1816], ["Ga", 0.0, 0.5, 0.2238], ["Ga", 0.1667, 0.8333, 0.2238], ["Ga", 0.0, 0.0, 0.2238], ["Ga", 0.1667, 0.3333, 0.2238], ["Ga", 0.3333, 0.6667, 0.2238], ["Ga", 0.3333, 0.1667, 0.2238], ["Ga", 0.5, 0.5, 0.2238], ["Ga", 0.6667, 0.8333, 0.2238], ["Ga", 0.5, 0.0, 0.2238], ["Ga", 0.6667, 0.3333, 0.2238], ["Ga", 0.8333, 0.6667, 0.2238], ["Ga", 0.8333, 0.1667, 0.2238], ["N", 0.1667, 0.6667, 0.2376], ["N", 0.3333, 1.0, 0.2376], ["N", 0.1667, 0.1667, 0.2376], ["N", 0.3333, 0.5, 0.2376], ["N", 0.5, 0.8333, 0.2376], ["N", 0.5, 0.3333, 0.2376], ["N", 0.6667, 0.6667, 0.2376], ["N", 0.8333, 1.0, 0.2376], ["N", 0.6667, 0.1667, 0.2376], ["N", 0.8333, 0.5, 0.2376], ["N", 0.0, 0.8333, 0.2376], ["N", 1.0, 0.3333, 0.2376], ["H", 0.3333, 1.0, 0.2596], ["H", 0.1667, 0.1667, 0.2596], ["H", 0.3333, 0.5, 0.2596], ["H", 0.5, 0.8333, 0.2596], ["H", 0.6667, 0.6667, 0.2596], ["H", 0.6667, 0.1667, 0.2596], ["H", 0.8333, 0.5, 0.2596], ["H", 0.0, 0.8333, 0.2596], ["H", 1.0, 0.3333, 0.2596], ["O", 0.7101, 0.3392, 0.7418], ["Ta", 0.0292, 0.8212, 0.6671], ["Ta", 0.523, 0.0922, 0.8816], ["O", 0.1296, 0.8708, 0.7884], ["Ta", 0.7986, 0.3337, 0.6671], ["O", 0.4829, 0.9782, 0.6434], ["O", 0.0186, 0.2762, 0.8077], ["O", 0.7254, 0.4149, 0.8583], ["O", 0.1529, 0.6352, 0.9102], ["O", 0.034, 0.5482, 0.7905], ["O", 0.1074, 0.7166, 0.6869], ["In", 0.638, 0.9795, 0.6712], ["O", 0.4307, 0.1706, 0.9049], ["O", 0.9455, 0.7225, 0.8631], ["Ta", 0.225, 0.0558, 0.8057], ["In", 0.8569, 0.1646, 0.8413], ["In", 0.7353, 0.1623, 0.7337], ["O", 0.7045, 0.4352, 0.6856], ["O", 0.9303, 0.5876, 0.7409], ["Ta", 0.5557, 0.0703, 0.8013], ["O", 0.7049, 0.2798, 0.7979], ["O", 0.6752, 0.8487, 0.9613], ["O", 0.7388, 0.7125, 0.7465], ["O", 0.3449, 0.1894, 0.9607], ["O", 0.3763, 0.9177, 0.8803], ["In", 0.1297, 0.4583, 0.6647], ["O", 0.6178, 0.5708, 0.853], ["O", 0.3076, 0.6287, 0.9608], ["O", 0.6595, 0.1525, 0.916], ["O", 0.1755, 0.9991, 0.6869], ["O", 0.1587, 0.1585, 0.7893], ["Ta", 0.3686, 0.4637, 0.722], ["O", 0.1783, 0.0259, 0.8439], ["In", 0.513, 0.3428, 0.9365], ["O", 0.415, 0.1548, 0.7973], ["O", 0.6867, 0.1753, 0.6913], ["O", 0.5183, 0.5093, 0.961], ["O", 0.9215, 0.3077, 0.7561], ["O", 0.6869, 0.859, 0.6466], ["O", 0.6768, 0.3388, 0.9592], ["In", 0.6746, 0.6805, 0.9384], ["O", 0.5608, 0.7777, 0.8548], ["Ta", 0.5116, 0.3807, 0.667], ["In", 0.1645, 0.7557, 0.8754], ["In", 0.7649, 0.5893, 0.7153], ["O", 0.1742, 0.6915, 0.8339], ["O", 0.313, 0.4938, 0.9078], ["O", 0.0122, 0.0385, 0.9618], ["Ta", 0.4967, 0.6121, 0.8325], ["O", 0.5606, 0.0295, 0.7604], ["O", 0.1122, 0.1169, 0.9076], ["O", 0.7726, 0.775, 0.896], ["Ta", 0.1953, 0.5055, 0.9312], ["O", 0.8748, 0.9925, 0.8571], ["O", 0.5722, 0.7108, 0.7969], ["In", 0.0985, 0.4691, 0.8322], ["O", 0.8012, 0.1855, 0.6442], ["O", 0.3226, 0.3092, 0.6918], ["O", 0.2853, 0.6341, 0.6432], ["O", 0.8493, 0.6919, 0.9595], ["In", 0.8642, 0.9281, 0.723], ["O", 0.5693, 0.8605, 0.9118], ["In", 0.0194, 0.6886, 0.9376], ["Ta", 0.5926, 0.5831, 0.7718], ["O", 0.1494, 0.3273, 0.9587], ["O", 0.4455, 0.8628, 0.6971], ["O", 0.9565, 0.4086, 0.6942], ["O", 0.3822, 0.8874, 0.8032], ["O", 0.9611, 0.4639, 0.6415], ["O", 0.5203, 0.5042, 0.641], ["O", 0.4646, 0.6376, 0.7445], ["Ta", 0.1537, 0.1452, 0.6727], ["O", 0.6936, 0.0397, 0.8127], ["O", 0.3054, 0.5243, 0.8336], ["O", 0.9474, 0.3535, 0.8594], ["O", 0.5152, 0.9911, 0.9629], ["O", 0.6398, 0.3249, 0.642], ["O", 0.0065, 0.3284, 0.9181], ["Ta", 0.6584, 0.0022, 0.9405], ["O", 0.6211, 0.5115, 0.909], ["O", 0.9241, 0.0561, 0.7584], ["O", 0.4914, 0.4568, 0.8063], ["O", 0.3545, 0.2144, 0.6459], ["In", 0.2365, 0.0342, 0.9316], ["O", 0.0125, 0.1143, 0.6976], ["Ta", 0.1944, 0.7443, 0.7931], ["O", 0.6975, 0.9607, 0.7183], ["In", 0.0118, 0.939, 0.8758], ["O", 0.8682, 0.5326, 0.9085], ["O", 0.2037, 0.3474, 0.7462], ["O", 0.2485, 0.5327, 0.7041], ["In", 0.8358, 0.3516, 0.9316], ["O", 0.0005, 0.5068, 0.9596], ["In", 0.311, 0.814, 0.6643], ["Ta", 0.8331, 0.4375, 0.7707], ["O", 0.4813, 0.4234, 0.749], ["O", 0.2552, 0.7255, 0.7546], ["O", 0.8854, 0.697, 0.6429], ["In", 0.1017, 0.591, 0.7218], ["O", 0.8967, 0.7929, 0.6983], ["O", 0.035, 0.994, 0.6441], ["O", 0.7359, 0.5309, 0.7851], ["O", 0.8297, 0.156, 0.9608], ["In", 0.4792, 0.8322, 0.7384], ["Ta", 0.0455, 0.2351, 0.7698], ["Ta", 0.7001, 0.8956, 0.881], ["O", 0.1734, 0.8604, 0.9605], ["In", 0.596, 0.3617, 0.8234], ["O", 0.5409, 0.5239, 0.6974], ["Ta", 0.009, 0.1612, 0.9337], ["Ta", 0.7681, 0.5747, 0.8792], ["O", 0.6768, 0.0536, 0.8694], ["O", 0.1751, 0.8483, 0.6392], ["O", 0.8322, 0.0336, 0.9148], ["O", 0.1416, 0.2946, 0.6453], ["O", 0.5292, 0.1477, 0.8424], ["O", 0.1097, 0.8679, 0.9049]]}, "structure_after_r2scan": {"lattice_angstrom": [[9.567, 5.524, 0.0], [-9.567, 5.524, 0.0], [0.0, 0.0, 46.422]], "sites_fractional": [["Ga", 0.9942, 0.4974, 0.6026], ["Ga", 0.1667, 0.8347, 0.6002], ["Ga", 0.9995, 0.9965, 0.6043], ["Ga", 0.1635, 0.3251, 0.6046], ["Ga", 0.3278, 0.6614, 0.6043], ["Ga", 0.3367, 0.1691, 0.6058], ["Ga", 0.5022, 0.5022, 0.6017], ["Ga", 0.6664, 0.8354, 0.6081], ["Ga", 0.4984, 0.9968, 0.6046], ["Ga", 0.6608, 0.3289, 0.6019], ["Ga", 0.8351, 0.6679, 0.6044], ["Ga", 0.8312, 0.1675, 0.6049], ["N", 0.1626, 0.6635, 0.5896], ["N", 0.3362, 0.0045, 0.5902], ["N", 0.1677, 0.163, 0.591], ["N", 0.3298, 0.4951, 0.5912], ["N", 0.497, 0.8278, 0.5912], ["N", 0.4974, 0.3331, 0.5893], ["N", 0.6696, 0.6714, 0.5913], ["N", 0.8345, 0.0017, 0.5919], ["N", 0.6641, 0.1633, 0.5899], ["N", 0.8282, 0.4984, 0.59], ["N", 0.9984, 0.8331, 0.589], ["N", 0.0005, 0.3314, 0.5906], ["Ga", 0.1664, 0.6659, 0.5479], ["Ga", 0.3351, 0.0021, 0.5484], ["Ga", 0.1671, 0.166, 0.5488], ["Ga", 0.3323, 0.4993, 0.5486], ["Ga", 0.5003, 0.8326, 0.5492], ["Ga", 0.4991, 0.3326, 0.5478], ["Ga", 0.6681, 0.6689, 0.549], ["Ga", 0.8332, 0.0, 0.5494], ["Ga", 0.6663, 0.1656, 0.5483], ["Ga", 0.8327, 0.5004, 0.5481], ["Ga", 0.9992, 0.8335, 0.5477], ["Ga", 0.9999, 0.3324, 0.5486], ["N", 0.0, 0.5, 0.5347], ["N", 0.1667, 0.8333, 0.5347], ["N", 0.0, 0.0, 0.5347], ["N", 0.1667, 0.3333, 0.5347], ["N", 0.3333, 0.6667, 0.5347], ["N", 0.3333, 0.1667, 0.5347], ["N", 0.5, 0.5, 0.5347], ["N", 0.6667, 0.8333, 0.5347], ["N", 0.5, 0.0, 0.5347], ["N", 0.6667, 0.3333, 0.5347], ["N", 0.8333, 0.6667, 0.5347], ["N", 0.8333, 0.1667, 0.5347], ["Ga", 0.0, 0.5, 0.4925], ["Ga", 0.1667, 0.8333, 0.4925], ["Ga", 0.0, 0.0, 0.4925], ["Ga", 0.1667, 0.3333, 0.4925], ["Ga", 0.3333, 0.6667, 0.4925], ["Ga", 0.3333, 0.1667, 0.4925], ["Ga", 0.5, 0.5, 0.4925], ["Ga", 0.6667, 0.8333, 0.4925], ["Ga", 0.5, 0.0, 0.4925], ["Ga", 0.6667, 0.3333, 0.4925], ["Ga", 0.8333, 0.6667, 0.4925], ["Ga", 0.8333, 0.1667, 0.4925], ["N", 0.1667, 0.6667, 0.4787], ["N", 0.3333, 1.0, 0.4787], ["N", 0.1667, 0.1667, 0.4787], ["N", 0.3333, 0.5, 0.4787], ["N", 0.5, 0.8333, 0.4787], ["N", 0.5, 0.3333, 0.4787], ["N", 0.6667, 0.6667, 0.4787], ["N", 0.8333, 1.0, 0.4787], ["N", 0.6667, 0.1667, 0.4787], ["N", 0.8333, 0.5, 0.4787], ["N", 0.0, 0.8333, 0.4787], ["N", 1.0, 0.3333, 0.4787], ["Ga", 0.1667, 0.6667, 0.4366], ["Ga", 0.3333, 1.0, 0.4366], ["Ga", 0.1667, 0.1667, 0.4366], ["Ga", 0.3333, 0.5, 0.4366], ["Ga", 0.5, 0.8333, 0.4366], ["Ga", 0.5, 0.3333, 0.4366], ["Ga", 0.6667, 0.6667, 0.4366], ["Ga", 0.8333, 1.0, 0.4366], ["Ga", 0.6667, 0.1667, 0.4366], ["Ga", 0.8333, 0.5, 0.4366], ["Ga", 0.0, 0.8333, 0.4366], ["Ga", 1.0, 0.3333, 0.4366], ["N", 0.0, 0.5, 0.4228], ["N", 0.1667, 0.8333, 0.4228], ["N", 0.0, 0.0, 0.4228], ["N", 0.1667, 0.3333, 0.4228], ["N", 0.3333, 0.6667, 0.4228], ["N", 0.3333, 0.1667, 0.4228], ["N", 0.5, 0.5, 0.4228], ["N", 0.6667, 0.8333, 0.4228], ["N", 0.5, 0.0, 0.4228], ["N", 0.6667, 0.3333, 0.4228], ["N", 0.8333, 0.6667, 0.4228], ["N", 0.8333, 0.1667, 0.4228], ["Ga", 0.0, 0.5, 0.3806], ["Ga", 0.1667, 0.8333, 0.3806], ["Ga", 0.0, 0.0, 0.3806], ["Ga", 0.1667, 0.3333, 0.3806], ["Ga", 0.3333, 0.6667, 0.3806], ["Ga", 0.3333, 0.1667, 0.3806], ["Ga", 0.5, 0.5, 0.3806], ["Ga", 0.6667, 0.8333, 0.3806], ["Ga", 0.5, 0.0, 0.3806], ["Ga", 0.6667, 0.3333, 0.3806], ["Ga", 0.8333, 0.6667, 0.3806], ["Ga", 0.8333, 0.1667, 0.3806], ["N", 0.1667, 0.6667, 0.3668], ["N", 0.3333, 1.0, 0.3668], ["N", 0.1667, 0.1667, 0.3668], ["N", 0.3333, 0.5, 0.3668], ["N", 0.5, 0.8333, 0.3668], ["N", 0.5, 0.3333, 0.3668], ["N", 0.6667, 0.6667, 0.3668], ["N", 0.8333, 1.0, 0.3668], ["N", 0.6667, 0.1667, 0.3668], ["N", 0.8333, 0.5, 0.3668], ["N", 0.0, 0.8333, 0.3668], ["N", 1.0, 0.3333, 0.3668], ["H", 0.3333, 1.0, 0.3449], ["H", 0.1667, 0.1667, 0.3449], ["H", 0.3333, 0.5, 0.3449], ["H", 0.5, 0.8333, 0.3449], ["H", 0.6667, 0.6667, 0.3449], ["H", 0.6667, 0.1667, 0.3449], ["H", 0.8333, 0.5, 0.3449], ["H", 0.0, 0.8333, 0.3449], ["H", 1.0, 0.3333, 0.3449], ["Ga", 0.0016, 0.5013, 0.9999], ["Ga", 0.1701, 0.8385, 0.0001], ["Ga", 0.0009, 0.0018, 0.0009], ["Ga", 0.168, 0.3324, 0.999], ["Ga", 0.3311, 0.6629, 0.9992], ["Ga", 0.3354, 0.1696, 0.0005], ["Ga", 0.5012, 0.5006, 0.0005], ["Ga", 0.6671, 0.8335, 0.002], ["Ga", 0.4996, 0.999, 0.0025], ["Ga", 0.6693, 0.3349, 0.9994], ["Ga", 0.8368, 0.6696, 0.9996], ["Ga", 0.8346, 0.167, 0.0016], ["N", 0.1675, 0.6695, 0.0135], ["N", 0.3354, 0.0033, 0.0142], ["N", 0.1687, 0.1684, 0.0141], ["N", 0.333, 0.4975, 0.0138], ["N", 0.4973, 0.8291, 0.0143], ["N", 0.5031, 0.3343, 0.0139], ["N", 0.6694, 0.6679, 0.014], ["N", 0.8339, 0.0007, 0.0148], ["N", 0.6683, 0.1682, 0.0142], ["N", 0.835, 0.5019, 0.0136], ["N", 0.002, 0.8362, 0.014], ["N", 0.0019, 0.3344, 0.0136], ["Ga", 0.1669, 0.6672, 0.0555], ["Ga", 0.3331, 0.0005, 0.0561], ["Ga", 0.1671, 0.1675, 0.0559], ["Ga", 0.333, 0.4994, 0.0556], ["Ga", 0.499, 0.8319, 0.0561], ["Ga", 0.5007, 0.3335, 0.0557], ["Ga", 0.6673, 0.6665, 0.0559], ["Ga", 0.8337, 0.0002, 0.0564], ["Ga", 0.6672, 0.1676, 0.0561], ["Ga", 0.8335, 0.5004, 0.0555], ["Ga", 0.0001, 0.8336, 0.0558], ["Ga", 0.0009, 0.3339, 0.0557], ["N", 0.0, 0.5, 0.0697], ["N", 0.1667, 0.8333, 0.0697], ["N", 0.0, 0.0, 0.0697], ["N", 0.1667, 0.3333, 0.0697], ["N", 0.3333, 0.6667, 0.0697], ["N", 0.3333, 0.1667, 0.0697], ["N", 0.5, 0.5, 0.0697], ["N", 0.6667, 0.8333, 0.0697], ["N", 0.5, 0.0, 0.0697], ["N", 0.6667, 0.3333, 0.0697], ["N", 0.8333, 0.6667, 0.0697], ["N", 0.8333, 0.1667, 0.0697], ["Ga", 0.0, 0.5, 0.1119], ["Ga", 0.1667, 0.8333, 0.1119], ["Ga", 0.0, 0.0, 0.1119], ["Ga", 0.1667, 0.3333, 0.1119], ["Ga", 0.3333, 0.6667, 0.1119], ["Ga", 0.3333, 0.1667, 0.1119], ["Ga", 0.5, 0.5, 0.1119], ["Ga", 0.6667, 0.8333, 0.1119], ["Ga", 0.5, 0.0, 0.1119], ["Ga", 0.6667, 0.3333, 0.1119], ["Ga", 0.8333, 0.6667, 0.1119], ["Ga", 0.8333, 0.1667, 0.1119], ["N", 0.1667, 0.6667, 0.1257], ["N", 0.3333, 1.0, 0.1257], ["N", 0.1667, 0.1667, 0.1257], ["N", 0.3333, 0.5, 0.1257], ["N", 0.5, 0.8333, 0.1257], ["N", 0.5, 0.3333, 0.1257], ["N", 0.6667, 0.6667, 0.1257], ["N", 0.8333, 1.0, 0.1257], ["N", 0.6667, 0.1667, 0.1257], ["N", 0.8333, 0.5, 0.1257], ["N", 0.0, 0.8333, 0.1257], ["N", 1.0, 0.3333, 0.1257], ["Ga", 0.1667, 0.6667, 0.1678], ["Ga", 0.3333, 1.0, 0.1678], ["Ga", 0.1667, 0.1667, 0.1678], ["Ga", 0.3333, 0.5, 0.1678], ["Ga", 0.5, 0.8333, 0.1678], ["Ga", 0.5, 0.3333, 0.1678], ["Ga", 0.6667, 0.6667, 0.1678], ["Ga", 0.8333, 1.0, 0.1678], ["Ga", 0.6667, 0.1667, 0.1678], ["Ga", 0.8333, 0.5, 0.1678], ["Ga", 0.0, 0.8333, 0.1678], ["Ga", 1.0, 0.3333, 0.1678], ["N", 0.0, 0.5, 0.1816], ["N", 0.1667, 0.8333, 0.1816], ["N", 0.0, 0.0, 0.1816], ["N", 0.1667, 0.3333, 0.1816], ["N", 0.3333, 0.6667, 0.1816], ["N", 0.3333, 0.1667, 0.1816], ["N", 0.5, 0.5, 0.1816], ["N", 0.6667, 0.8333, 0.1816], ["N", 0.5, 0.0, 0.1816], ["N", 0.6667, 0.3333, 0.1816], ["N", 0.8333, 0.6667, 0.1816], ["N", 0.8333, 0.1667, 0.1816], ["Ga", 0.0, 0.5, 0.2238], ["Ga", 0.1667, 0.8333, 0.2238], ["Ga", 0.0, 0.0, 0.2238], ["Ga", 0.1667, 0.3333, 0.2238], ["Ga", 0.3333, 0.6667, 0.2238], ["Ga", 0.3333, 0.1667, 0.2238], ["Ga", 0.5, 0.5, 0.2238], ["Ga", 0.6667, 0.8333, 0.2238], ["Ga", 0.5, 0.0, 0.2238], ["Ga", 0.6667, 0.3333, 0.2238], ["Ga", 0.8333, 0.6667, 0.2238], ["Ga", 0.8333, 0.1667, 0.2238], ["N", 0.1667, 0.6667, 0.2376], ["N", 0.3333, 1.0, 0.2376], ["N", 0.1667, 0.1667, 0.2376], ["N", 0.3333, 0.5, 0.2376], ["N", 0.5, 0.8333, 0.2376], ["N", 0.5, 0.3333, 0.2376], ["N", 0.6667, 0.6667, 0.2376], ["N", 0.8333, 1.0, 0.2376], ["N", 0.6667, 0.1667, 0.2376], ["N", 0.8333, 0.5, 0.2376], ["N", 0.0, 0.8333, 0.2376], ["N", 1.0, 0.3333, 0.2376], ["H", 0.3333, 1.0, 0.2596], ["H", 0.1667, 0.1667, 0.2596], ["H", 0.3333, 0.5, 0.2596], ["H", 0.5, 0.8333, 0.2596], ["H", 0.6667, 0.6667, 0.2596], ["H", 0.6667, 0.1667, 0.2596], ["H", 0.8333, 0.5, 0.2596], ["H", 0.0, 0.8333, 0.2596], ["H", 1.0, 0.3333, 0.2596], ["O", 0.71, 0.3334, 0.7415], ["Ta", 0.0277, 0.8167, 0.6672], ["Ta", 0.5207, 0.0847, 0.8818], ["O", 0.1214, 0.8541, 0.7885], ["Ta", 0.8005, 0.3295, 0.6669], ["O", 0.4851, 0.9775, 0.6436], ["O", 0.0187, 0.2627, 0.8079], ["O", 0.7185, 0.3991, 0.8604], ["O", 0.1512, 0.6266, 0.9102], ["O", 0.0278, 0.5335, 0.7911], ["O", 0.108, 0.7134, 0.6873], ["In", 0.6381, 0.9743, 0.6715], ["O", 0.4283, 0.1637, 0.9048], ["O", 0.9428, 0.7125, 0.8633], ["Ta", 0.221, 0.0414, 0.8049], ["In", 0.8494, 0.1505, 0.8405], ["In", 0.7303, 0.1531, 0.7338], ["O", 0.7065, 0.4299, 0.6852], ["O", 0.9305, 0.5795, 0.7418], ["Ta", 0.5482, 0.0594, 0.801], ["O", 0.701, 0.2705, 0.7981], ["O", 0.6743, 0.8442, 0.9617], ["O", 0.7363, 0.7012, 0.7469], ["O", 0.3421, 0.183, 0.9607], ["O", 0.3739, 0.9104, 0.8805], ["In", 0.1325, 0.4586, 0.6646], ["O", 0.6181, 0.5587, 0.8529], ["O", 0.3055, 0.6232, 0.961], ["O", 0.6558, 0.1437, 0.916], ["O", 0.1725, 0.995, 0.6867], ["O", 0.1557, 0.1434, 0.7878], ["Ta", 0.3652, 0.4539, 0.7222], ["O", 0.1733, 0.0138, 0.843], ["In", 0.5094, 0.3369, 0.9367], ["O", 0.4115, 0.144, 0.7969], ["O", 0.6897, 0.1707, 0.6912], ["O", 0.5184, 0.5047, 0.9614], ["O", 0.9137, 0.2922, 0.7572], ["O", 0.682, 0.8515, 0.6467], ["O", 0.6732, 0.3332, 0.9596], ["In", 0.6748, 0.6749, 0.9389], ["O", 0.558, 0.7633, 0.8557], ["Ta", 0.5114, 0.3738, 0.6669], ["In", 0.1628, 0.7474, 0.8754], ["In", 0.765, 0.5785, 0.7163], ["O", 0.1714, 0.6772, 0.8341], ["O", 0.3115, 0.4823, 0.9087], ["O", 0.0082, 0.0327, 0.9619], ["Ta", 0.4945, 0.5995, 0.833], ["O", 0.5544, 0.0195, 0.7602], ["O", 0.11, 0.1089, 0.9075], ["O", 0.7717, 0.7664, 0.8962], ["Ta", 0.1946, 0.4985, 0.9316], ["O", 0.8703, 0.9818, 0.8572], ["O", 0.5656, 0.6975, 0.7974], ["In", 0.0969, 0.455, 0.8329], ["O", 0.8045, 0.1832, 0.6439], ["O", 0.3183, 0.3016, 0.692], ["O", 0.2877, 0.6353, 0.6435], ["O", 0.8493, 0.6872, 0.9598], ["In", 0.8599, 0.9167, 0.7232], ["O", 0.5662, 0.8536, 0.9122], ["In", 0.0195, 0.6828, 0.938], ["Ta", 0.5885, 0.5711, 0.7722], ["O", 0.1463, 0.3209, 0.959], ["O", 0.4449, 0.8635, 0.6978], ["O", 0.9584, 0.404, 0.6943], ["O", 0.3746, 0.878, 0.8036], ["O", 0.9625, 0.4629, 0.6417], ["O", 0.5223, 0.4997, 0.6415], ["O", 0.4643, 0.6291, 0.7444], ["Ta", 0.1491, 0.141, 0.6726], ["O", 0.6871, 0.0281, 0.8119], ["O", 0.3031, 0.51, 0.8342], ["O", 0.941, 0.339, 0.8589], ["O", 0.5139, 0.9857, 0.9634], ["O", 0.6393, 0.3185, 0.6419], ["O", 0.0044, 0.3217, 0.9183], ["Ta", 0.6557, 0.995, 0.9411], ["O", 0.62, 0.5054, 0.9094], ["O", 0.9199, 0.0424, 0.7587], ["O", 0.4902, 0.4447, 0.8067], ["O", 0.3534, 0.2096, 0.6459], ["In", 0.2349, 0.0276, 0.9314], ["O", 0.0074, 0.1073, 0.6974], ["Ta", 0.1883, 0.7303, 0.7934], ["O", 0.6953, 0.9521, 0.7183], ["In", 0.0097, 0.9306, 0.8756], ["O", 0.8673, 0.525, 0.9093], ["O", 0.1981, 0.3411, 0.7463], ["O", 0.2503, 0.5281, 0.7042], ["In", 0.8328, 0.3429, 0.9327], ["O", 0.9991, 0.5008, 0.96], ["In", 0.3122, 0.8154, 0.6648], ["Ta", 0.8307, 0.4275, 0.7714], ["O", 0.472, 0.4109, 0.75], ["O", 0.252, 0.7109, 0.7554], ["O", 0.8835, 0.6935, 0.6429], ["In", 0.1002, 0.5838, 0.7218], ["O", 0.8959, 0.783, 0.6987], ["O", 0.0319, 0.9897, 0.6441], ["O", 0.7334, 0.5211, 0.7852], ["O", 0.8262, 0.1521, 0.9609], ["In", 0.4755, 0.8216, 0.7384], ["Ta", 0.0418, 0.2219, 0.7697], ["Ta", 0.6967, 0.8858, 0.8816], ["O", 0.1733, 0.856, 0.9606], ["In", 0.5941, 0.3507, 0.8246], ["O", 0.5393, 0.5107, 0.6984], ["Ta", 0.0071, 0.1542, 0.9335], ["Ta", 0.767, 0.564, 0.8801], ["O", 0.672, 0.0418, 0.8692], ["O", 0.1739, 0.8445, 0.6394], ["O", 0.8296, 0.0256, 0.9151], ["O", 0.1427, 0.2928, 0.6453], ["O", 0.5254, 0.137, 0.8423], ["O", 0.1082, 0.8603, 0.9049]]}, "definitions": "The barrier for holes is the channel's valence edge less the insulator's, and that for electrons is the insulator's conduction edge less the channel's. By our own rule, the glass's valence edge passes over one filled level for every 20 anions, which in oxides usually puts it 0.2 to 0.7 eV under the highest, and with nitrogen can put it further. Its conduction edge passes over up to as many empty levels that are spread over fewer than ten atoms.", "run_times": ["r²SCAN and HSE06 on the channel's crystal (4 atoms): 11 s on 16 vCPUs (Intel Xeon).", "melt, quench and vibrations of the glass with PET-MAD, 6 runs (108 atoms): 1,815 to 2,124 s each on 4 vCPUs (AMD EPYC).", "r²SCAN relaxation of the glass in the DFT code, 6 runs (108 atoms): 241 to 476 s each on 16 vCPUs (AMD EPYC).", "levels of the glass in the DFT code, once with HSE06 and twice with dielectric-dependent PBE0, 6 runs (108 atoms): 308 to 527 s each on 16 vCPUs (AMD EPYC, Intel Xeon).", "melt and quench of the insulator on the channel with PET-MAD, 10 runs (285 atoms): 1,039 to 3,995 s each on 16 vCPUs (AMD EPYC).", "r²SCAN relaxation of the stack in the DFT code, 10 runs (375 atoms): 354 to 911 s each on 16 vCPUs (AMD EPYC, Intel Xeon)."]}